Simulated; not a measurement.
{"formula": "TiTa4W", "space_group": "C2/m", "property": "Bader charges", "method": {"name": "r²SCAN, with Bader's analysis of the density", "program": "our DFT code", "known_error": "In our tests on over 100 crystals, our DFT code's and VASP's mean charges of an element differed by 0.01 e in the median, and by about 0.3 e at most, in perchlorates, where our DFT code's match a calculation with all the electrons."}, "notes": ["Sites are numbered by element in the order of the structure's list, and are given only where an element's atoms differ by 0.05 e or more.", "A Bader charge is not an oxidation state: in a salt it's usually smaller, and in an alloy it also counts how the atoms share the space.", "Our own script averages the atoms' charges, and gives any maximum of the density on a bond between two like atoms of a non-metal or metalloid to those atoms.", "Electrons between the atoms, as in an electride, count as an atom's unless the density has a maximum there.", "The values leave out spin–orbit coupling."], "values": {"mean_charges_e": {"Ti": 1.14, "Ta": -0.01, "W": -1.11}, "charges_of_unlike_sites_e": {"Ta1": -0.09, "Ta2": 0.07}, "mean_basin_volumes_Å3": {"Ti": 10.8, "Ta": 18.2, "W": 21.3}}, "structure": {"cell": {"a": 9.79, "b": 4.619, "c": 5.661, "beta": 125.08}, "sites": [["Ti", "2a", 0, 0, 0], ["Ta", "4i", 0.3231, 0, 0.6656], ["Ta", "4i", 0.3403, 0, 0.1798], ["W", "2c", 0, 0, 0.5]], "relaxed_in": "r²SCAN", "starting_structure": "a calculated one from the Alexandria database"}, "ground_state": {"method": "r²SCAN", "program": "our DFT code", "energy_above_hull_meV_per_atom": 42, "magnetic_order": "none"}, "run_times": {"this_property": ["Our DFT code, r²SCAN single point with Bader charges (6 atoms, 864 k-points): 61 s on 4 vCPUs (AMD EPYC)."]}}